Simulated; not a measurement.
{"formula": "ZrSe2IBr", "space_group": "P-1", "property": "electric field gradients and quadrupole couplings", "method": {"name": "r²SCAN+rVV10", "program": "dft", "known_error": "In our tests on 74 crystals, 83 quadrupole couplings of various elements lay typically 10% from the measured ones, and within 25% four times in five, though small ones can be far off."}, "notes": ["The gradients are for atoms at rest. Vzz is the tensor's principal value of largest size. A coupling is the size of eQVzz/h, for the isotope's tabulated quadrupole moment Q (Stone, IAEA, INDC(NDS)-0833, 2021). A site's number counts its element's sites in the structure's order.", "Spin–orbit coupling is left out, which can move the gradients at and beside I. In our tests it moved some heavy elements' by next to nothing, and Bi's in Bi₂Se₃ by over half.", "The remaining notes are on the crystal's structure and ground state.", "The gap in r²SCAN+rVV10 is typically 20 to 30% too narrow, by our tests."], "caution": "Some of these results are doubtful; see the notes after them.", "structure": {"cell": {"a": 7.052, "b": 7.134, "c": 7.4, "alpha": 67.51, "beta": 71.23, "gamma": 62.19}, "sites": [["Zr", "2i", 0.1294, 0.2234, 0.5001], ["Se", "2i", 0.0521, 0.5947, 0.1822], ["Se", "2i", 0.2567, 0.4632, 0.6152], ["I", "2i", 0.4209, 0.8333, 0.7615], ["Br", "2i", 0.1583, 0.9886, 0.27]], "relaxed_in": "r²SCAN+rVV10", "starting_structure": "a calculated one from the Open Quantum Materials Database"}, "values": {"sites": {"Zr": {"Vzz_1e21_V_per_m2": 1.79, "asymmetry": 0.89, "isotope": "91Zr", "quadrupole_coupling_size_MHz": 7.63, "highest_NQR_line_MHz": 2.05}, "Se1": {"Vzz_1e21_V_per_m2": 46.6, "asymmetry": 0.02}, "Se2": {"Vzz_1e21_V_per_m2": 46.2, "asymmetry": 0.05}, "I": {"Vzz_1e21_V_per_m2": -28.4, "asymmetry": 0.63, "isotope": "127I", "quadrupole_coupling_size_MHz": 473, "highest_NQR_line_MHz": 133}, "Br": {"Vzz_1e21_V_per_m2": 15.5, "asymmetry": 0.92, "Vzz_axis": "at 43° to its shortest bond (to Zr)", "isotope": "79Br", "quadrupole_coupling_size_MHz": 115, "highest_NQR_line_MHz": 65.3}}}, "ground_state": {"method": "r²SCAN+rVV10", "program": "dft", "energy_above_hull_meV_per_atom": 0, "magnetic_order": "none"}, "notes_on_the_results": {"notes": ["By Löwdin's projections, Br's p orbital along the axis of Vzz holds 1.69 electrons, and the two across it 1.83 each on average. These counts move charge from anions to cations, so they compare only between sites with like neighbours, and to about 0.03 electron. In our tests an imbalance of under 0.2 electron followed the gradient poorly.", "Where the asymmetry is near 1, Vzz's sign and axis say little."]}, "run_times": {"this_property": ["r²SCAN+rVV10 single point with electric field gradients (10 atoms, 150 k-points): 15 s on 16 vCPUs (Intel Xeon).", "r²SCAN+rVV10 single point (10 atoms, 150 k-points): 29 s on 16 vCPUs (Intel Xeon).", "Together these used 12 vCPU-minutes."]}}